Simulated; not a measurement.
{"material": "AgMg(110) on YSi(010) (CrB structure)", "family": "metal films on silicides and a germanide", "design": {"metal": "AgMg(110)", "substrate": "YSi(010)"}, "interface": "AgMg(110) on YSi(010) (CrB structure)", "metal_structure": "caesium chloride", "model": "A clean film on a clean face, at 0 K. It is strained to a common cell with at least six of its atoms to a layer, and never to a smaller one or a multiple of that, even where the two lattices match, so it usually meets the face at many different sites. The work of adhesion is the work to part them, or twice the metal's surface energy if that is less. The contact angle follows from it by the Young–Dupré equation.", "method": "r²SCAN+rVV10 with PAW at 450 eV, in the DFT code. The learned potential PET-MAD searched for the face's reconstruction and the film's placing, and DFT relaxed the lowest that it found, with the ceramic's lower half held and the film's outer layers rigid. There is no dipole correction. Each material's crystal and surface energy, and an insulator's band edges, were calculated once beforehand, and aren't among this design's timed runs.", "check_against_measurements": {"summary": "No measurement of wetting was found for these crystals, so the values are unchecked. On insulating oxides and halides, the same method's changes were 0.73 J/m² off, against 0.84 for predicting none.", "properties": {}}, "warnings": ["The film is perfectly ordered, and none of its elements is let gather at a face. Its contact angle is only formal."], "work_of_adhesion_J_per_m2": 1.63, "work_to_part_J_per_m2": 1.63, "work_to_part_before_sides_relax_J_per_m2": 2.03, "work_to_part_by_PET_MAD_J_per_m2": 1.47, "given_back_as_sides_relax_J_per_m2": {"film": 0.32, "ceramic": 0.08}, "contact_angle_degrees": 60, "metal_surface_energy_J_per_m2": 1.09, "ceramic_surface_energy_mean_of_both_faces_J_per_m2": 1.23, "first_layer_above_highest_ceramic_atom_angstrom": 2.58, "first_layer_to_nearest_ceramic_atom": {"Ag–Y": {"least_angstrom": 2.95, "mean_angstrom": 3.09, "film_atoms": 9, "film_atoms_near_the_least": 9, "near_means_within_angstrom": 0.35}, "Ag–Si": {"least_angstrom": 2.66, "mean_angstrom": 3.56, "film_atoms": 9, "film_atoms_near_the_least": 4, "near_means_within_angstrom": 0.35}, "Mg–Y": {"least_angstrom": 3.14, "mean_angstrom": 3.29, "film_atoms": 9, "film_atoms_near_the_least": 9, "near_means_within_angstrom": 0.35}, "Mg–Si": {"least_angstrom": 3.41, "mean_angstrom": 4.01, "film_atoms": 9, "film_atoms_near_the_least": 2, "near_means_within_angstrom": 0.35}}, "in_the_top_angstrom_of_a_cell_of_the_bare_face": "1 Y and 1 Si", "area_angstrom2": 131.1, "film_principal_strains": [0.001, -0.048], "angle_as_laid_between_film_shortest_in_plane_bond_and_face_shortest_repeat_degrees": 20.4, "k_mesh": [3, 2, 1], "crystals": ["YSi is indexed in Cmcm, with a = 4.275 Å, b = 10.536 Å, c = 3.833 Å, as DFT relaxed it. It started from the Materials Project's entry mp-9972, which PET-MAD relaxed first.", "AgMg is indexed in Pm-3m, with a = 3.288 Å, as DFT relaxed it. It started from the Crystallography Open Database's entry 1509456, which PET-MAD relaxed first."], "structure_relaxed_by_PET_MAD": {"cell_angstrom": [[0.0, 7.666, 0.0], [-17.1, 0.0, 0.0], [0.0, 0.0, 29.171]], "elements": ["Y", "Y", "Y", "Y", "Y", "Y", "Y", "Y", "Si", "Si", "Si", "Si", "Si", "Si", "Si", "Si", "Si", "Si", "Si", "Si", "Si", "Si", "Si", "Si", "Y", "Y", "Y", "Y", "Y", "Y", "Y", "Y", "Y", "Y", "Y", "Y", "Y", "Y", "Y", "Y", "Si", "Si", "Si", "Si", "Si", "Si", "Si", "Si", "Si", "Si", "Si", "Si", "Si", "Si", "Si", "Si", "Y", "Y", "Y", "Y", "Y", "Y", "Y", "Y", "Mg", "Mg", "Mg", "Mg", "Mg", "Mg", "Mg", "Mg", "Mg", "Ag", "Ag", "Ag", "Ag", "Ag", "Ag", "Ag", "Ag", "Ag", "Mg", "Mg", "Mg", "Mg", "Mg", "Mg", "Mg", "Mg", "Mg", "Ag", "Ag", "Ag", "Ag", "Ag", "Ag", "Ag", "Ag", "Ag", "Mg", "Mg", "Mg", "Mg", "Mg", "Mg", "Mg", "Mg", "Mg", "Ag", "Ag", "Ag", "Ag", "Ag", "Ag", "Ag", "Ag", "Ag", "Mg", "Mg", "Mg", "Mg", "Mg", "Mg", "Mg", "Mg", "Mg", "Ag", "Ag", "Ag", "Ag", "Ag", "Ag", "Ag", "Ag", "Ag"], "positions_angstrom": [[-0.0, 2.875, 5.5], [-4.275, 2.875, 5.5], [-8.55, 2.875, 5.5], [-12.825, 2.875, 5.5], [-0.0, 6.708, 5.5], [-4.275, 6.708, 5.5], [-8.55, 6.708, 5.5], [-12.825, 6.708, 5.5], [-2.138, 0.958, 6.094], [-6.413, 0.958, 6.094], [-10.688, 0.958, 6.094], [-14.963, 0.958, 6.094], [-2.138, 4.791, 6.094], [-6.413, 4.791, 6.094], [-10.688, 4.791, 6.094], [-14.963, 4.791, 6.094], [-2.138, 2.875, 7.699], [-6.413, 2.875, 7.699], [-10.688, 2.875, 7.699], [-14.963, 2.875, 7.699], [-2.138, 6.708, 7.699], [-6.413, 6.708, 7.699], [-10.688, 6.708, 7.699], [-14.963, 6.708, 7.699], [0.0, 0.958, 8.384], [-4.275, 0.958, 8.384], [-8.55, 0.958, 8.384], [-12.825, 0.958, 8.384], [0.0, 4.791, 8.384], [-4.275, 4.791, 8.384], [-8.55, 4.791, 8.384], [-12.825, 4.791, 8.384], [-2.141, 2.857, 10.714], [-6.422, 2.854, 10.705], [-10.686, 2.879, 10.72], [-14.963, 2.862, 10.691], [-2.143, 6.697, 10.722], [-6.408, 6.719, 10.706], [-10.69, 6.716, 10.711], [-14.97, 6.714, 10.69], [-0.011, 0.951, 11.4], [-4.273, 0.951, 11.411], [-8.562, 0.955, 11.408], [-12.822, 0.958, 11.396], [-0.011, 4.776, 11.38], [-4.276, 4.769, 11.391], [-8.56, 4.806, 11.389], [-12.823, 4.798, 11.376], [0.003, 2.873, 12.937], [-4.283, 2.844, 12.943], [-8.577, 2.878, 12.946], [-12.819, 2.89, 12.944], [-0.016, 6.684, 12.947], [-4.26, 6.693, 12.959], [-8.554, 6.728, 12.944], [-12.835, 6.701, 12.925], [-2.093, 0.943, 13.806], [-6.417, 0.95, 13.812], [-10.741, 0.963, 13.8], [-14.964, 0.949, 13.692], [-2.153, 4.744, 13.757], [-6.418, 4.783, 13.598], [-10.682, 4.83, 13.765], [-14.966, 4.788, 13.591], [-18.975, 13.86, 16.672], [-20.749, 8.674, 16.718], [-24.606, 13.566, 16.495], [-22.505, 11.276, 16.505], [-26.329, 8.526, 16.724], [-30.46, 13.526, 16.294], [-28.074, 11.015, 16.669], [-32.086, 8.614, 16.836], [-16.639, 11.343, 16.242], [-17.834, 8.789, 16.645], [-19.529, 11.145, 16.563], [-23.542, 8.594, 16.768], [-21.744, 14.023, 15.588], [-25.322, 10.828, 15.554], [-29.236, 8.418, 16.63], [-27.553, 13.727, 16.578], [-30.608, 10.696, 15.569], [-33.537, 14.196, 15.573], [-16.846, 7.281, 18.906], [-18.856, 9.88, 19.017], [-22.518, 7.265, 18.93], [-20.7, 12.435, 18.887], [-24.565, 9.916, 18.938], [-28.239, 7.307, 19.02], [-26.386, 12.42, 18.908], [-30.232, 9.898, 18.908], [-32.092, 12.417, 18.873], [-19.698, 7.313, 19.084], [-21.744, 9.922, 18.954], [-25.337, 7.266, 18.953], [-23.544, 12.425, 19.06], [-27.389, 9.873, 19.086], [-31.026, 7.258, 18.975], [-29.245, 12.446, 18.889], [-33.169, 9.922, 18.984], [-17.836, 12.402, 18.887], [-18.805, 13.692, 21.347], [-20.705, 8.581, 21.347], [-24.505, 13.692, 21.347], [-22.605, 11.137, 21.347], [-26.405, 8.581, 21.347], [-30.205, 13.692, 21.347], [-28.305, 11.137, 21.347], [-32.105, 8.581, 21.347], [-16.905, 11.137, 21.347], [-17.855, 8.581, 21.347], [-19.755, 11.137, 21.347], [-23.555, 8.581, 21.347], [-21.655, 13.692, 21.347], [-25.455, 11.137, 21.347], [-29.255, 8.581, 21.347], [-27.355, 13.692, 21.347], [-31.155, 11.137, 21.347], [-33.055, 13.692, 21.347], [-16.905, 7.304, 23.672], [-18.805, 9.859, 23.672], [-22.605, 7.304, 23.672], [-20.705, 12.414, 23.672], [-24.505, 9.859, 23.672], [-28.305, 7.304, 23.672], [-26.405, 12.414, 23.672], [-30.205, 9.859, 23.672], [-32.105, 12.414, 23.672], [-19.755, 7.304, 23.672], [-21.655, 9.859, 23.672], [-25.455, 7.304, 23.672], [-23.555, 12.414, 23.672], [-27.355, 9.859, 23.672], [-31.155, 7.304, 23.672], [-29.255, 12.414, 23.672], [-33.055, 9.859, 23.672], [-17.855, 12.414, 23.672]]}, "structure_relaxed_by_DFT": {"cell_angstrom": [[0.0, 7.666, 0.0], [-17.1, 0.0, 0.0], [0.0, 0.0, 29.171]], "elements": ["Y", "Y", "Y", "Y", "Y", "Y", "Y", "Y", "Si", "Si", "Si", "Si", "Si", "Si", "Si", "Si", "Si", "Si", "Si", "Si", "Si", "Si", "Si", "Si", "Y", "Y", "Y", "Y", "Y", "Y", "Y", "Y", "Y", "Y", "Y", "Y", "Y", "Y", "Y", "Y", "Si", "Si", "Si", "Si", "Si", "Si", "Si", "Si", "Si", "Si", "Si", "Si", "Si", "Si", "Si", "Si", "Y", "Y", "Y", "Y", "Y", "Y", "Y", "Y", "Mg", "Mg", "Mg", "Mg", "Mg", "Mg", "Mg", "Mg", "Mg", "Ag", "Ag", "Ag", "Ag", "Ag", "Ag", "Ag", "Ag", "Ag", "Mg", "Mg", "Mg", "Mg", "Mg", "Mg", "Mg", "Mg", "Mg", "Ag", "Ag", "Ag", "Ag", "Ag", "Ag", "Ag", "Ag", "Ag", "Mg", "Mg", "Mg", "Mg", "Mg", "Mg", "Mg", "Mg", "Mg", "Ag", "Ag", "Ag", "Ag", "Ag", "Ag", "Ag", "Ag", "Ag", "Mg", "Mg", "Mg", "Mg", "Mg", "Mg", "Mg", "Mg", "Mg", "Ag", "Ag", "Ag", "Ag", "Ag", "Ag", "Ag", "Ag", "Ag"], "positions_angstrom": [[-0.0, 2.875, 5.5], [-4.275, 2.875, 5.5], [-8.55, 2.875, 5.5], [-12.825, 2.875, 5.5], [-0.0, 6.708, 5.5], [-4.275, 6.708, 5.5], [-8.55, 6.708, 5.5], [-12.825, 6.708, 5.5], [-2.138, 0.958, 6.094], [-6.413, 0.958, 6.094], [-10.688, 0.958, 6.094], [-14.963, 0.958, 6.094], [-2.138, 4.791, 6.094], [-6.413, 4.791, 6.094], [-10.688, 4.791, 6.094], [-14.963, 4.791, 6.094], [-2.138, 2.875, 7.699], [-6.413, 2.875, 7.699], [-10.688, 2.875, 7.699], [-14.963, 2.875, 7.699], [-2.138, 6.708, 7.699], [-6.413, 6.708, 7.699], [-10.688, 6.708, 7.699], [-14.963, 6.708, 7.699], [0.0, 0.958, 8.384], [-4.275, 0.958, 8.384], [-8.55, 0.958, 8.384], [-12.825, 0.958, 8.384], [0.0, 4.791, 8.384], [-4.275, 4.791, 8.384], [-8.55, 4.791, 8.384], [-12.825, 4.791, 8.384], [-2.142, 2.86, 10.713], [-6.418, 2.856, 10.712], [-10.687, 2.876, 10.73], [-14.966, 2.861, 10.694], [-2.145, 6.7, 10.73], [-6.412, 6.719, 10.712], [-10.69, 6.716, 10.713], [-14.964, 6.716, 10.694], [-0.007, 0.951, 11.394], [-4.274, 0.953, 11.417], [-8.558, 0.955, 11.413], [-12.824, 0.959, 11.396], [-0.009, 4.781, 11.368], [-4.27, 4.777, 11.386], [-8.562, 4.798, 11.383], [-12.822, 4.794, 11.372], [-0.001, 2.875, 12.926], [-4.276, 2.852, 12.952], [-8.577, 2.882, 12.937], [-12.817, 2.884, 12.933], [-0.016, 6.689, 12.925], [-4.258, 6.691, 12.945], [-8.559, 6.72, 12.949], [-12.833, 6.7, 12.927], [-2.093, 0.947, 13.77], [-6.417, 0.952, 13.77], [-10.739, 0.96, 13.766], [-14.968, 0.952, 13.665], [-2.144, 4.739, 13.753], [-6.419, 4.785, 13.57], [-10.689, 4.836, 13.756], [-14.967, 4.787, 13.566], [-18.978, 13.858, 16.678], [-20.741, 8.67, 16.708], [-24.59, 13.576, 16.486], [-22.49, 11.283, 16.485], [-26.332, 8.527, 16.708], [-30.446, 13.553, 16.249], [-28.083, 11.004, 16.669], [-32.09, 8.598, 16.8], [-16.631, 11.317, 16.217], [-17.858, 8.8, 16.63], [-19.536, 11.154, 16.575], [-23.538, 8.595, 16.722], [-21.717, 14.008, 15.577], [-25.343, 10.85, 15.557], [-29.216, 8.403, 16.617], [-27.539, 13.71, 16.589], [-30.603, 10.688, 15.573], [-33.575, 14.199, 15.549], [-16.844, 7.277, 18.864], [-18.865, 9.88, 19.006], [-22.517, 7.265, 18.887], [-20.7, 12.437, 18.87], [-24.569, 9.92, 18.89], [-28.228, 7.308, 19.005], [-26.386, 12.417, 18.879], [-30.239, 9.908, 18.864], [-32.093, 12.424, 18.859], [-19.696, 7.317, 19.092], [-21.756, 9.922, 18.962], [-25.33, 7.266, 18.962], [-23.543, 12.426, 19.052], [-27.39, 9.87, 19.092], [-31.03, 7.268, 18.986], [-29.263, 12.46, 18.872], [-33.16, 9.918, 18.984], [-17.821, 12.39, 18.879], [-18.801, 13.697, 21.335], [-20.701, 8.586, 21.335], [-24.501, 13.697, 21.335], [-22.601, 11.142, 21.335], [-26.401, 8.586, 21.335], [-30.201, 13.697, 21.335], [-28.301, 11.142, 21.335], [-32.101, 8.586, 21.335], [-16.901, 11.142, 21.335], [-17.851, 8.586, 21.335], [-19.751, 11.142, 21.335], [-23.551, 8.586, 21.335], [-21.651, 13.697, 21.335], [-25.451, 11.142, 21.335], [-29.251, 8.586, 21.335], [-27.351, 13.697, 21.335], [-31.151, 11.142, 21.335], [-33.051, 13.697, 21.335], [-16.901, 7.308, 23.659], [-18.801, 9.864, 23.659], [-22.601, 7.308, 23.659], [-20.701, 12.419, 23.659], [-24.501, 9.864, 23.659], [-28.301, 7.308, 23.659], [-26.401, 12.419, 23.659], [-30.201, 9.864, 23.659], [-32.101, 12.419, 23.659], [-19.751, 7.308, 23.659], [-21.651, 9.864, 23.659], [-25.451, 7.308, 23.659], [-23.551, 12.419, 23.659], [-27.351, 9.864, 23.659], [-31.151, 7.308, 23.659], [-29.251, 12.419, 23.659], [-33.051, 9.864, 23.659], [-17.851, 12.419, 23.659]]}, "notes_on_the_results": {"warnings": ["The ceramic's top, from which the height is taken, is at its highest Y, and 0.20 Å above the bare face's. Of the atoms in its outer 1 Å, 5 of 8 Y have risen by 0.19 to 0.21 Å. The rest have kept their heights within 0.1 Å."]}, "run_times": ["search of a film's placings with PET-MAD (136 atoms): 72 s on 16 vCPUs (Intel Xeon).", "r²SCAN+rVV10 relaxation of a slab, 5 runs (64 to 136 atoms): 36 to 1,669 s each on 16 vCPUs (AMD EPYC, Intel Xeon)."]}